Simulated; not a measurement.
{"formula": "MnPd4Au4", "space_group": "I4/mmm", "property": "electric field gradients and quadrupole couplings", "method": {"name": "r²SCAN", "program": "our DFT code", "known_error": "These runs use our DFT code's usual PAW data, as the ground state did."}, "notes": ["The gradients are for atoms at rest. Vzz is the tensor's principal value of largest size. A coupling is the size of eQVzz/h, for the isotope's tabulated quadrupole moment Q (Stone, IAEA, INDC(NDS)-0833, 2021).", "Spin–orbit coupling is left out, which can move the gradients at and beside Au. In our tests it moved some heavy elements' by next to nothing, and Bi's in Bi₂Se₃ by over half.", "The gradients are those of the magnetic state, whose order, uneven filling of the orbitals or slight distortion can give a site a gradient or an asymmetry that the structure's symmetry forbids. Where it makes a site's atoms differ, the largest is given. An NQR line leaves out the hyperfine field of that order, which would split it.", "The remaining notes are on the crystal's structure and ground state.", "r²SCAN can give a metal moments that are too large, or that the real one lacks, and can choose the wrong order."], "caution": "Some of these results are doubtful; see the notes after them.", "structure": {"cell": {"a": 8.438, "c": 4.049}, "sites": [["Mn", "2a", 0, 0, 0], ["Pd", "8i", 0.3322, 0, 0], ["Au", "8h", 0.3339, 0.3339, 0]], "relaxed_in": "r²SCAN", "starting_structure": "a calculated one from the Alexandria database"}, "values": {"sites": {"Mn": {"Vzz_1e21_V_per_m2": 0.73, "asymmetry": 0.0, "isotope": "55Mn", "quadrupole_coupling_size_MHz": 5.79, "highest_NQR_line_MHz": 1.74}, "Pd": {"Vzz_1e21_V_per_m2": 2.24, "asymmetry": 0.45, "isotope": "105Pd", "quadrupole_coupling_size_MHz": 35.7, "highest_NQR_line_MHz": 10.3}, "Au": {"Vzz_1e21_V_per_m2": -7.29, "asymmetry": 0.34, "Vzz_axis": "at right angles to c", "isotope": "197Au", "quadrupole_coupling_size_MHz": 96.4, "highest_NQR_line_MHz": 49.2}}}, "ground_state": {"method": "r²SCAN", "program": "our DFT code", "energy_above_hull_meV_per_atom": 14, "magnetic_order": "ferromagnetic"}, "notes_on_the_results": {"notes": ["By Löwdin's projections in our DFT code, Au's d orbitals hold 9.73 electrons, and dxy + dx²−y² − (dxz + dyz)/2 − dz² is 0.00, with z along the axis of Vzz. These counts move charge from anions to cations, so they compare only between sites with like neighbours, and to about 0.03 electron. A positive imbalance makes Vzz more positive, but uneven p orbitals, which aren't counted, often outweigh it.", "The gradient at Pd is what is left of large parts that cancel. In our repeats of gradients over 0.3 × 10²¹ V/m² that passed our other checks, our DFT code's and VASP's sizes differed by over a quarter at 3 of 36 sites of Pd.", "The gradient at Au is less sure than the known error says. Those of linear gold(I) were 11 to 38% too small, and those of square-planar gold(III) up to 1.9 mm/s off, most of all where the measured one is near zero.", "At Mn and Pd, a coarser mesh of k-points may change the gradient by up to a quarter, or by 0.04 × 10²¹ V/m² where it is small.", "The remaining notes are on the crystal's structure and ground state.", "Another structure of this formula, one from Alexandria in space group I4/mmm too but with its atoms arranged differently, lies 10 meV per atom below the crystal."]}, "run_times": {"this_property": ["Our DFT code, r²SCAN single point with electric field gradients (9 atoms, 2,880 k-points, spin-polarised): 1.9 min on 16 vCPUs (Intel Xeon).", "Our DFT code, r²SCAN single point with electric field gradients on a coarser k-mesh as a check (9 atoms, 1,296 k-points, spin-polarised): 2.0 min on 4 vCPUs (Intel Xeon).", "Our DFT code, r²SCAN single point (9 atoms, 768 k-points, spin-polarised): 30 s on 16 vCPUs (AMD EPYC).", "Together these used 47 vCPU-minutes."]}}